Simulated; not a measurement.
{"formula": "HTeSe2", "space_group": "C2/m", "property": "Bader charges", "method": {"name": "r²SCAN+rVV10, with Bader's analysis of the density", "program": "our DFT code", "known_error": "In our tests on over 100 crystals, our DFT code's and VASP's mean charges of an element differed by 0.01 e in the median, and by about 0.3 e at most, in perchlorates, where our DFT code's match a calculation with all the electrons."}, "notes": ["Sites are numbered by element in the order of the structure's list, and are given only where an element's atoms differ by 0.05 e or more.", "A Bader charge is not an oxidation state: in a salt it's usually smaller, and in an alloy it also counts how the atoms share the space.", "Our own script averages the atoms' charges, and gives any maximum of the density on a bond between two like atoms of a non-metal or metalloid to those atoms.", "Electrons between the atoms, as in an electride, count as an atom's unless the density has a maximum there.", "The values leave out spin–orbit coupling."], "structure": {"cell": {"a": 12.696, "b": 5.86, "c": 5.808, "beta": 115.77}, "sites": [["H", "4i", 0.1247, 0, 0.1336], ["Te", "4i", 0.3925, 0, 0.6478], ["Se", "4i", 0.1198, 0, 0.3827], ["Se", "4i", 0.3815, 0, 0.1428]], "relaxed_in": "r²SCAN+rVV10", "starting_structure": "a calculated one from the Alexandria database"}, "values": {"mean_charges_e": {"H": -0.05, "Te": 0.6, "Se": -0.27}, "charges_of_unlike_sites_e": {"Se1": -0.12, "Se2": -0.43}, "mean_basin_volumes_Å3": {"H": 7.6, "Te": 25.9, "Se": 31.9}}, "ground_state": {"method": "r²SCAN+rVV10", "program": "our DFT code", "energy_above_hull_meV_per_atom": 50, "magnetic_order": "none"}, "run_times": {"this_property": ["Our DFT code, r²SCAN+rVV10 single point with Bader charges (8 atoms, 432 k-points): 10 s on 16 vCPUs (AMD EPYC)."]}}